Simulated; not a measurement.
{"property": "how strain changes a point defect's energies", "host": "B20 CoSi", "formula": "CoSi", "defect": "S on a site of Co", "symbol": "S_Co", "method": "Plane-wave PAW DFT, in a supercell of 128 sites with 4×4×4 k-points, Methfessel–Paxton smearing of 0.2 eV and the defect's own symmetry, at 0 K and without vibrations, dispersion or spin–orbit coupling. It started on that site and was rattled and relaxed, and no other site was searched. PBEsol relaxed the atoms to 0.005 eV/Å without strain, and to 0.01 at each strain of the series. r²SCAN and RPBE each moved the atoms again, without strain. Each method has its own lattice and elastic constants, and its cutoff's middle is 390 eV in PBEsol, 570 eV in r²SCAN and 390 eV in RPBE. Each relaxed cell was searched for lower electronic states of that symmetry. A strained one starts from the unstrained structure and magnetic order, so another form may come lower under strain. Dipoles come from the stress less the perfect supercell's, averaged over the defect's own symmetry.", "known_error": "On about 4×4×4 k-points the main method (PBEsol, or RPBE in Fe, Co and Ni) missed 63 measured volumes of solutes and vacancies in elemental metals by just over 25% of their mean size on average, with every clear sign right, which narrowly fails a mark that was set beforehand. It was worst in iron and for both vacancies that were checked, whose contractions came out about twice the measured ones. No compound was checked. The series' departures from straight lines depend on the k-mesh, and are unsure.", "definitions": "Strain and stress are positive in tension. The conventional cell's a lies along x and its b in the plane of x and y, and tensors are listed as xx, yy, zz, yz, xz and xy. The elastic dipole is minus the formation energy's slope in the strain, with the atoms' chemical potentials fixed. The relaxation volume is that energy's slope in the pressure, where 1 Å³ is 6.24 meV/GPa. It's the crystal's change of volume at a fixed number of sites. An atom's listed neighbours are only its nearest, and may leave out bonds that are over about a tenth longer. Under biaxial strain the crystal is a film on the named plane with a free face, and under uniaxial stress a bar along the named direction with free sides, both by linear elasticity. Slopes are for the printed orientation under each equivalent plane or direction. The series takes at each sign the one that lowers the energy most, as if the defect could turn.", "notes": ["In PBEsol a first series tipped the defect into a form that is 0.10 eV lower even without strain, and all its values are for that form."], "host_crystal": {"space_group": "P2_13", "a_b_c_Å": {"PBEsol": [4.385, 4.385, 4.385], "r²SCAN": [4.382, 4.382, 4.382], "RPBE": [4.458, 4.458, 4.458]}, "volume_per_atom_Å3": {"PBEsol": 10.54, "r²SCAN": 10.52, "RPBE": 11.08}, "bulk_modulus_GPa": {"PBEsol": 241, "r²SCAN": 246, "RPBE": 208}, "elastic_constants_in_PBEsol_GPa": {"C11": 406, "C12": 159, "C44": 131}}, "structure_in_PBEsol": {"point_group_within_0.04_Å": "1", "in_words": "One S has 2 Co at 2.16 to 2.24 Å and 3 Si at 2.25 to 2.38 Å, and lies 0.66 Å from a site of Co, which in the perfect crystal has 7 neighbours at a mean 2.35 Å.", "nearest_atoms_Å": ["S 0.00 0.00 0.00", "Co 1.56 1.06 -1.05", "Co 0.32 -1.13 -1.90", "Si 0.29 -2.21 0.38", "Si 1.87 0.13 1.25", "Si -0.62 1.03 -2.05"]}, "Bader_charges_and_volumes_in_PBEsol": "S -1.20 e and 14.4 Å³; the perfect host's Co -0.54 e and 11.1 Å³; the perfect host's Si +0.54 e and 10.0 Å³", "elastic_dipole_eV": {"PBEsol": [14.3, 14.1, 12.1, -1.8, 2.2, -0.6], "r²SCAN": [16.0, 15.2, 13.6, -1.9, 1.8, -0.4], "RPBE": [13.4, 13.1, 11.6, -1.7, 2.0, -0.5]}, "relaxation_volume_Å3": {"PBEsol": 9.0, "r²SCAN": 9.7, "RPBE": 9.8}, "slopes_of_the_formation_energy": {"meV_per_%_of_biaxial_strain": {"(0 0 1)": {"PBEsol": -190, "r²SCAN": -207, "RPBE": -173}, "(0 1 0)": {"PBEsol": -153, "r²SCAN": -180, "RPBE": -146}, "(1 0 0)": {"PBEsol": -150, "r²SCAN": -166, "RPBE": -140}}, "meV_per_%_of_strain_under_uniaxial_stress": {"[1 0 0]": {"PBEsol": -69, "r²SCAN": -80, "RPBE": -64}, "[0 0 1]": {"PBEsol": -41, "r²SCAN": -50, "RPBE": -40}, "[0 1 0]": {"PBEsol": -67, "r²SCAN": -70, "RPBE": -60}}}, "agreement_of_the_methods": "Each of the defect's volumes and slopes has 3 methods. Of the 7 that aren't close to zero, they agree on every sign, and their range is a median 17% of the largest size.", "series_in_PBEsol": {"hydrostatic_pressure": {"volume_change_%": [-1.5, 0.0, 1.5], "pressure_GPa": [3.76, 0.0, -3.48], "defect": {"change_in_formation_energy_meV": [204, 0, -202], "mean_distance_from_S_to_its_2_nearest_Co_Å": [2.198, 2.199, 2.2]}}, "biaxial_strain_on_(0 0 1)_unless_another_is_named": {"strain_%": [-2.0, -1.0, 0.0, 1.0, 2.0], "stress_GPa": [-9.63, -4.6, 0.0, 4.21, 8.05], "volume_change_per_unit_strain": 1.22, "defect": {"plane": ["(1 0 0)", "(1 0 0)", null, "(0 0 1)", "(0 0 1)"], "change_in_formation_energy_meV": [274, 144, 0, -198, -412], "mean_distance_from_S_to_its_2_nearest_Co_Å": [2.222, 2.208, 2.199, 2.213, 2.231]}}, "uniaxial_stress_along_[1 0 0]_unless_another_is_named": {"strain_%": [-1.0, 0.0, 1.0], "stress_GPa": [-3.31, 0.0, 3.02], "volume_change_per_unit_strain": 0.44, "defect": {"direction": ["[0 0 1]", null, "[1 0 0]"], "change_in_formation_energy_meV": [34, 0, -71], "mean_distance_from_S_to_its_2_nearest_Co_Å": [2.208, 2.199, 2.204]}}}, "run_times": ["PBEsol relaxation, in the DFT code (128 atoms): 37 s on 32 vCPUs (AMD EPYC).", "PBEsol relaxation and search for lower states of the perfect supercell, in the DFT code (128 atoms): 75 s on 32 vCPUs (AMD EPYC).", "PBEsol relaxation and search for lower states, in the DFT code, 2 runs (128 atoms): 526 to 961 s each on 32 vCPUs (Intel Xeon).", "PBEsol relaxations and searches for lower states under strain of the perfect supercell, in the DFT code, 5 runs (128 atoms): 165 to 1,164 s each on 32 vCPUs (AMD EPYC, Intel Xeon).", "PBEsol relaxations and searches for lower states under strain, in the DFT code, 6 runs (128 atoms): 365 to 17,442 s each on 32 vCPUs (AMD EPYC, Intel Xeon).", "r²SCAN relaxation and search for lower states of the perfect supercell, in the DFT code (128 atoms): 139 s on 32 vCPUs (AMD EPYC).", "r²SCAN relaxation and search for lower states, in the DFT code (128 atoms): 2,572 s on 32 vCPUs (Intel Xeon).", "RPBE relaxation and search for lower states of the perfect supercell, in the DFT code (128 atoms): 73 s on 32 vCPUs (AMD EPYC).", "RPBE relaxation and search for lower states, in the DFT code (128 atoms): 619 s on 32 vCPUs (Intel Xeon)."]}